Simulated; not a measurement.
{"formula": "Ag3GeF7", "space_group": "Cm", "property": "lattice thermal conductivity", "of": {"temperature_K": 300}, "method": {"name": "the phonons' Boltzmann equation with three-phonon, four-phonon and isotope scattering, and wave-like tunnelling between branches, on forces from r²SCAN", "program": "The DFT code, phono3py 4.13 and FourPhonon 1.3, with our own scripts for the force constants", "known_error": "In our tests near 300 K, some in PBEsol, crystals that were too anharmonic for this method or had imaginary modes came out at 0.3 to 4 times the measured value."}, "notes": ["The crystal is taken as perfectly ordered, and any mixing of its elements on one kind of site, as in a solid solution, would usually lower the conductivity, and greatly if their masses differ widely.", "An element's sites are numbered in the order in which the structure lists them.", "Wavevectors q are in the reciprocal axes of the conventional cell.", "The remaining notes are on the crystal's structure and ground state.", "r²SCAN puts Cu's and Ag's filled d levels too high, so such a compound's gap is typically 1 to 2 eV too narrow, and can close."], "caution": "Some of these results are doubtful; see the notes after them.", "values": {"conductivity_W_per_m_K": null}, "structure": {"cell": {"a": 7.933, "b": 7.545, "c": 5.74, "beta": 116.8}, "sites": [["Ag", "2a", 0, 0, 0], ["Ag", "4b", 0.0199, 0.2334, 0.4023], ["Ge", "2a", 0.5078, 0, 0.9138], ["F", "2a", -0.0115, 0, 0.6073], ["F", "2a", 0.3855, 0, 0.1173], ["F", "2a", 0.6434, 0, 0.7306], ["F", "4b", 0.1632, 0.3291, 0.1262], ["F", "4b", 0.359, 0.1709, 0.7092]], "relaxed_in": "r²SCAN", "starting_structure": "a calculated one from the Alexandria database"}, "ground_state": {"method": "r²SCAN", "program": "dft", "energy_above_hull_meV_per_atom": 26, "magnetic_order": "none"}, "notes_on_the_results": {"notes": ["The conductivity isn't settled, since at 300 K the calculated widths of its phonons are on average 39.6% of their frequencies, counting none as over 100%, and we trust this perturbation theory only up to 8%. Without four-phonon scattering, whose calculated rates are unsure once they are so high, the mean width would be 18.0%. The fitted force constants give no imaginary phonon.", "The solution itself came to 0.56 W/(m K), as a mean over directions. That and the figures below may be far off, and count as no values. In our tests, crystals that were too anharmonic mostly came out at 0.4 to 0.9 times their measured conductivities, but CuI at 4 times. The force constants were fitted to the forces in 142 randomly displaced supercells, with Born charges found by perturbation theory with r²SCAN.", "By direction, the solution came to 0.47 W/(m K) along a, 0.58 along b and 0.62 along c, and its principal values are 0.46, 0.58 and 0.63. The lowest lies 12° from the normal to b and c.", "The heat capacity is 2.56 MJ/(m³ K). In displacements as large as classical thermal motion's, the cubic forces are 20% of the harmonic ones. The strongest bonds set that figure, which says little of a loosely held atom. Over all the modes, most of which carry little heat, the phonons' widths are on average 39.6% of their frequencies, and would be 18.0% without four-phonon scattering. Four-phonon collisions make 53% of the scattering of those that carry the heat.", "Half of the heat is carried by phonons below 63 cm⁻¹, and nine tenths below 389, in a spectrum that reaches 631 and whose widest gap runs from 474 to 550. Half is carried by free paths of over 0.18 nm, in modes that hold 6.4% of the heat capacity. Half is carried by phonons that are faster than 1.0 km/s, and half by those that live longer than 0.20 ps. These medians follow whichever modes still carry the heat, so more scattering can raise them.", "By frequency, in steps of 100 cm⁻¹ from zero, the shares of the heat are 65, 8, 3, 14, 4 and 4%, with 2% above 600. By branch, counted from the lowest at each wavevector, the first 6 carry 13, 19, 7, 3, 2 and 6%, and the other 27 together 49%.", "These are the 8 modes with the largest shares of the heat on this mesh of 882 wavevectors, each with its number of equivalent wavevectors, its frequency, speed and lifetime, and their joint share: branch 2 at q = (0, 0, 1/9), ×2, 11 cm⁻¹, 2.1 km/s, 2.3 ps, 1.9%; branch 2 at q = (0, 1/7, 1/9), ×4, 15 cm⁻¹, 2.0 km/s, 1.3 ps, 1.7%; branch 2 at q = (1/7, 1/7, −1/9), ×4, 14 cm⁻¹, 1.5 km/s, 2.5 ps, 1.6%; branch 1 at q = (1/7, 0, 0), ×2, 7 cm⁻¹, 1.1 km/s, 6.7 ps, 1.4%; branch 2 at q = (1/7, 0, 0), ×2, 8 cm⁻¹, 1.2 km/s, 5.4 ps, 1.4%; branch 3 at q = (1/7, 0, 0), ×2, 23 cm⁻¹, 3.3 km/s, 0.65 ps, 1.2%; branch 1 at q = (1/7, 1/7, 0), ×4, 13 cm⁻¹, 1.6 km/s, 1.3 ps, 1.0%; branch 3 at q = (0, 0, 1/9), ×2, 26 cm⁻¹, 3.6 km/s, 0.39 ps, 0.9%. The modes nearest Γ also stand for the longer waves that the mesh misses, so their shares, and those of the lowest frequencies, depend on the mesh. The four-phonon rates are sampled at random, so the lifetime and share of a mode that is scattered mostly that way can be far off.", "It would be 21% higher without four-phonon scattering, the same with one isotope of each element, and the same by relaxation times, which treat every collision as resisting the flow. Tunnelling between modes gives 89% of it, or 0.49 W/(m K), which is left out of the shares of the heat above. In grains of 100 nm, whose walls scatter every phonon, it is 0.55 W/(m K), or 98% as much. That includes 0.49 W/(m K) of tunnelling, which was calculated again with the walls' scattering added to the modes' widths. Of the heat in those grains, tunnelling aside, half is carried below 65 cm⁻¹ and nine tenths below 389, and the lowest three branches carry 39%. With tunnelling, the conductivity within such a grain is 0.47 W/(m K) along a, 0.58 along b and 0.62 along c. Tunnelling isn't calculated again for the mean values without four-phonon scattering and with one isotope of each element, but is held at 0.49 W/(m K).", "By the fitted force constants, the lowest optical mode at Γ is 38 cm⁻¹, with 56% of its kinetic energy on F (35% on F5 and 12% on F4) and 42% on Ag (22% on Ag2 and 20% on Ag1); and the lowest mode of the waves that double the cell, at q = (0, 0, 1/2), is 18 cm⁻¹, with 52% of its kinetic energy on Ag (30% on Ag1 and 22% on Ag2) and 47% on F (25% on F5 and 13% on F4). Under 40 cm⁻¹ the fit can be off by tens of cm⁻¹, and can hide a weak instability. A mode can be low because its atoms are heavy, so these shares needn't show which atom is held most loosely.", "At 300 K its phonons are strongly damped. Heat then also shifts their frequencies, which is left out, and can change the value by a third or more.", "A separate calculation of its harmonic spectrum, by frozen waves, found no imaginary mode at its own wavevectors.", "The remaining notes are on the crystal's structure and ground state.", "The crystal's relaxation moved far from the starting structure."]}, "run_times": {"this_property": ["Drawing of randomly displaced supercells: 2 s on 4 vCPUs (AMD EPYC).", "r²SCAN single point, 96 runs: from 9 s (44 atoms, 12 k-points) to 22 s (55 atoms, 24 k-points) on 16 vCPUs, summing to 19 min.", "r²SCAN single point, 50 runs: from 19 s (33 atoms, 12 k-points) to 35 s (44 atoms, 9 k-points) on 4 vCPUs (AMD EPYC), summing to 23 min.", "r²SCAN DFPT permittivity and Born charges with their ground state (11 atoms, 100 k-points, further k-points of its own for the field's response): 41 s on 16 vCPUs (AMD EPYC).", "phono3py and FourPhonon, phonon Boltzmann transport with three-phonon scattering and randomly sampled four-phonon processes, after a fit of force constants to given forces (11 atoms, 882 three-phonon q-points): 8.2 min on 16 vCPUs (AMD EPYC).", "Together these used 9.1 vCPU-hours."]}}